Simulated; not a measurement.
{"formula": "TiTeS", "space_group": "P2_1/m", "property": "optical response and colour of a metal", "method": {"name": "r²SCAN+rVV10", "program": "dft", "known_error": "In our tests on 21 metals, its reflectance near 633 nm missed the measured one by 4 percentage points in the median, but by 19 to 28 in copper, TiN and AuAl₂, and in an earlier test by 38 in VN."}, "notes": ["The spectrum is that of independent particles, without local fields or spin–orbit coupling. The free electrons' damping isn't calculated, but taken as 0.1 eV. The transitions between bands are smeared by 0.1 eV, and their lifetimes, which would smooth peaks and dips, are left out.", "A reflectance is a flat surface's at normal incidence, and the colour is that of its mirror reflection in daylight. They and ε are means over polarisations. The film is free-standing and has that mean ε, and the sunlight is AM1.5G. The sphere is far smaller than the wavelength, and a value for a range is a mean over photon energy. The dip is the lowest clear local minimum from 390 to 750 nm, and its place is only rough.", "Local fields would change ε most for light polarised perpendicular to its layers.", "The lowest plasmon is taken as the first energy at which ε₁ rises through zero with an ε₂ under 2, or under 5 if that zero is sharp. The strongest peak of energy loss can lie far higher."], "caution": "The crystal's structure or ground state is in some doubt; see the notes after the results.", "values": {"unscreened_plasma_energy_of_free_electrons_eV": 1.76, "least_unscreened_plasma_energy_over_polarisations_eV": 0.68, "polarisation_of_plasmon_and_onset": "in the direction in which the crystal conducts best", "lowest_plasmon_eV": 6.51, "interband_onset_eV": null, "reflectance_percent": {"450 nm": 32, "550 nm": 34, "633 nm": 40, "650 nm": 41}, "permittivity_at_633_nm": {"ε1": 2.6, "ε2": 9.3}, "dip_in_reflectance": {"wavelength_nm": 420, "reflectance_percent": 30}, "interband_ε2": {"0.5 eV": 17, "0.75 eV": 27, "1 eV": 20, "1.25 eV": 17, "1.5 eV": 19, "2 eV": 9.1, "3 eV": 6.8, "5 eV": 5.1}, "colour_CIELAB": {"L*": 66, "a*": 6, "b*": 5, "C*": 8}, "sunlight_absorbed_by_an_opaque_piece_percent": 57, "daylight_through_a_10_nm_film_percent": 48, "width_of_hyperbolic_range_eV": 0.0, "absorption_of_a_small_sphere_in_water_um2_per_um3": {"400 to 700 nm": 17, "700 to 1350 nm": 5.7}, "mean_interband_ε2_from_800_to_2500_nm": 21}, "structure": {"cell": {"a": 6.245, "b": 3.563, "c": 6.603, "beta": 96.22}, "sites": [["Ti", "2e", 0.229, 0.25, 0.0037], ["Te", "2e", 0.6098, 0.25, 0.2674], ["S", "2e", 0.8894, 0.25, 0.7933]], "relaxed_in": "r²SCAN+rVV10", "starting_structure": "a calculated one from the Open Quantum Materials Database"}, "ground_state": {"method": "r²SCAN+rVV10", "program": "dft", "energy_above_hull_meV_per_atom": 31, "magnetic_order": "none"}, "notes_on_the_results": {"notes": ["The free electrons' plasma energy is 1.76 eV (2.3 along b, 1.9 at 3° from a and 0.7 nearly perpendicular to the ab plane). The plasmon is given for light polarised in the direction in which the crystal conducts best. That polarisation's ε₁ first rises through zero at 0.28 eV, but with an ε₂ of 28 that is too damped to count as a plasmon. The lowest zero that is sharp, or has little loss, is the plasmon at 6.51 eV.", "Up to 8 eV, the mean ε₂ of the transitions between bands has local peaks of 27 at 0.8 eV and 12 at 3.8 eV. For light polarised in the direction in which the crystal conducts best, the ε₂ of the transitions between bands is already over 1 at 0.3 eV, the lowest energy that is looked at, so no onset is given. A clear window, in which it stays under 1 just above the plasmon, is looked for only where the plasmon lies under 5 eV.", "At 633 nm, by axis, ε is −2.1 + 13i perpendicular to the bc plane, 0.34 + 8.4i along b and 9.7 + 6.9i along c. Depending on the polarisation, the reflectance runs from 32 to 50%, a contrast of 17 points by the unrounded values.", "Between 0.5 and 5 eV, a small sphere of it in water absorbs with its most prominent peak at 2.24 eV, where its cross-section for each volume is 19 μm² per μm³ and ε is −0.12 + 7.9i for the polarisation that absorbs most. By 5 eV that cross-section has risen further, to 94. The sphere's plasmon needs ε₁ near −3.5 and a small ε₂.", "From 0.83 eV to 2.25 eV, ε₁ is negative for one polarisation and positive for another, and that is the widest of several such stretches. But to count as hyperbolic it has to be larger in size than ε₂ in both, and no such range is 0.05 eV wide. Within that stretch it comes nearest at 1.12 eV, where ε is −12 + 25i along b and 23 + 18i along a.", "The remaining notes are on the crystal's structure and ground state.", "Another structure of this formula, one from the Materials Project in space group P3m1, lies 15 meV per atom below the crystal."]}, "run_times": {"this_property": ["r²SCAN+rVV10 single point with independent-particle optics (6 atoms, 400 k-points, 200-point k-mesh for the optics, 87 bands, k·p interpolation between the k-points): 51 s on 4 vCPUs (Intel Xeon)."]}}